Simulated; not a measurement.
{"material": "amorphous SiO₂/largely crystalline HfO₂ with an oxide layer of 75% Rb and 25% U", "family": "dipole layers between amorphous silica and largely crystalline hafnia", "design": {"dopant": "Rb", "codopant": "U", "share": 25}, "added_cations_1e14_per_cm2": {"Rb": 5.44, "U": 1.81}, "method": "Learned potentials made this structure. NEP89 quenched the two films, and PET-MAD relaxed them, and then, with every mass set to 25 u, melted the middle of the stack at 5000 K, held it at 3200 K for 4.5 ps, cooled it to 1400 K in 9 ps and then to 100 K, and relaxed it. r²SCAN at 500 eV (PAW, Γ point, dipole correction) then relaxed it for up to 12 steps, towards 0.12 eV/Å. Atoms tagged 0 stayed where the potentials put them, and those tagged 2 moved as one body. The undoped stacks' and crystalline oxides' values were calculated beforehand in the DFT code, with the same PAW files. A threshold shift is the vacuum step of a blank, which is the same stack with a layer of HfO₂, less this stack's.", "check_against_measurements": "This method missed its check: for six elements, differences between mean shifts were 0.32 V off, where 0.25 was allowed and predicting no change gives 0.44. That supports a large change's direction, and not its size. The other quantities are unchecked. No measured shift was compared for Rb. No measured shift was compared for U.", "limits": "There is no silicon channel, gate metal or fixed charge, and the layer was put at the interface by hand. The potentials have no explicit long-range electrostatics. PET-MAD's energies favour large dipoles more than r²SCAN's do, so it probably exaggerates differences between layers. The slab's free faces can set its gap. The melt's height is fixed by an assumed volume for each oxide, which the added thickness mostly repeats.", "note": "This is one small glass. Its step scatters from glass to glass by 0.6 to 1.2 V, depending on the layer, so only the mean of many is a prediction. A state's shares are as the DFT code divides it among the atoms, and another division would give other shares.", "zero_of_the_shifts": "The blank only adds HfO₂ to HfO₂, which should shift nothing, yet its vacuum step lies 0.26 ± 0.05 V from that of the stack with no layer, for an unknown cause. So the zero of these shifts is unsure by about that much, and those from the blank were mostly more negative than the measured ones.", "threshold_shift_of_all_cells_V": {"mean": -1.321, "standard_error": 0.109, "cells": 113, "mean_from_the_stack_with_no_layer": -1.048}, "r2SCAN": {"vacuum_step_hafnia_less_silica_eV": -1.513, "slab_gap_eV": 1.233, "highest_filled_state_shares": {"O": 0.94, "Si": 0.0, "Hf": 0.05, "Rb": 0.01, "U": 0.0}, "lowest_empty_state_shares": {"O": 0.09, "Si": 0.0, "Hf": 0.0, "Rb": 0.0, "U": 0.91}, "threshold_shift_V": 0.144, "largest_force_left_eV_per_angstrom": 0.638, "dopants": {"Rb": {"effective_coordination_number": 4.96, "oxygen_bond_angstrom": 2.844, "share_of_its_oxygens_on_Si": 0.48, "share_of_its_oxygens_on_Hf": 0.44}, "U": {"effective_coordination_number": 5.68, "oxygen_bond_angstrom": 2.082, "share_of_its_oxygens_on_Si": 0.55, "share_of_its_oxygens_on_Hf": 0.27}}, "Si_O_Si_bridges": 45, "oxygens_on_one_Si": 7, "O_O_bonds": 0}, "structure_from_the_learned_potentials": {"cell_angstrom": [10.5, 10.5, 30.0], "elements": "O O Si O O O O Si Si O O Si O O O Si O O Si Si Si O O Si O O O Si O O Si Si O O O O O Si Si O O O Si Si O O Si O O Si O O O O O O O O O Si O Si Si O O O O Si Si O O Si Hf O O O Hf Hf O O O Hf O Hf O Hf Hf O O Hf Hf O O O O Hf O O O O Hf Hf O Hf Hf O O O O O O O O O Hf Hf Hf Hf O O O O O Hf O O Hf O O O O Hf O O O Hf Hf O O O Hf O O O O O Rb O U Rb O O U Rb O O Rb O Rb Rb O", "tags": "10001011101011000110110111110011001110110101000100010101111001010000100011221212111121222222212221121212211211221112122212211111111212221122122111111111111111111", "positions_angstrom": [[9.797, 2.517, 10.868], [0.514, 7.755, 8.117], [7.578, 5.099, 6.156], [5.448, 2.96, 7.51], [10.361, 10.302, 11.208], [6.96, 9.418, 5.938], [10.238, 5.132, 12.217], [9.193, 5.605, 11.064], [2.534, 0.621, 9.469], [1.35, 4.02, 5.571], [4.614, 2.299, 12.217], [0.034, 3.964, 6.556], [1.162, 1.442, 9.572], [8.075, 9.12, 12.821], [3.249, 5.728, 5.802], [6.077, 6.374, 8.409], [7.47, 6.648, 5.582], [9.836, 6.254, 9.759], [10.139, 1.087, 10.181], [3.808, 7.034, 6.566], [5.215, 3.422, 11.16], [5.368, 4.831, 12.033], [5.039, 7.69, 5.737], [8.117, 2.8, 11.012], [0.297, 7.504, 13.245], [8.038, 1.057, 10.635], [8.301, 4.398, 10.587], [5.49, 6.287, 11.301], [6.71, 7.757, 7.842], [0.316, 5.029, 7.747], [6.933, 0.092, 9.901], [5.272, 0.75, 12.369], [4.504, 6.445, 7.94], [2.979, 3.756, 7.642], [6.394, 0.806, 13.511], [2.849, 0.373, 11.03], [1.158, 5.177, 14.536], [4.164, 3.02, 8.467], [0.779, 5.928, 13.202], [1.693, 10.108, 13.367], [4.05, 3.232, 5.319], [1.89, 6.27, 9.685], [5.555, 2.891, 5.903], [2.774, 9.794, 12.207], [9.461, 0.794, 8.75], [3.743, 1.508, 8.875], [9.966, 0.881, 7.22], [6.516, 2.858, 10.462], [0.534, 10.145, 6.908], [2.902, 4.169, 6.051], [2.411, 9.718, 8.647], [6.36, 6.178, 9.96], [6.595, 4.036, 5.391], [2.193, 5.911, 12.31], [0.008, 2.388, 6.943], [8.42, 6.88, 11.668], [7.389, 9.034, 10.255], [4.094, 6.768, 10.761], [2.352, 8.394, 11.509], [0.559, 6.25, 8.758], [9.084, 4.483, 5.99], [7.5, 8.186, 11.64], [1.488, 8.949, 7.561], [4.247, 3.794, 9.906], [8.576, 0.774, 6.41], [6.12, 1.372, 5.728], [6.996, 5.216, 7.691], [7.029, 0.372, 6.664], [2.546, 6.847, 11.041], [2.605, 8.134, 6.675], [6.599, 0.377, 8.289], [6.583, 7.89, 6.218], [1.666, 1.901, 19.255], [9.866, 9.216, 15.097], [6.495, 5.568, 24.673], [1.576, 0.32, 22.867], [4.034, 3.828, 20.576], [2.687, 9.067, 23.149], [0.696, 9.382, 17.582], [9.353, 3.818, 22.669], [8.863, 3.838, 18.415], [1.615, 5.749, 19.285], [8.435, 9.065, 20.963], [9.053, 3.82, 20.431], [4.052, 2.07, 24.638], [1.871, 9.123, 19.159], [0.1, 0.316, 24.254], [4.106, 0.321, 22.673], [9.301, 2.07, 24.629], [2.69, 2.07, 23.158], [7.937, 5.567, 23.145], [9.3, 5.572, 24.625], [6.496, 9.063, 24.674], [2.798, 2.014, 21.069], [1.244, 2.068, 24.681], [5.351, 0.314, 24.258], [4.103, 3.817, 22.674], [2.994, 7.269, 18.813], [2.536, 3.824, 19.162], [6.822, 3.815, 22.866], [4.304, 7.138, 20.426], [5.35, 7.315, 24.252], [0.016, 5.253, 20.365], [5.351, 3.816, 24.259], [7.938, 2.067, 23.151], [4.22, 10.081, 12.933], [5.73, 7.767, 19.28], [1.573, 3.818, 22.868], [6.5, 3.044, 15.351], [0.002, 2.372, 20.272], [9.35, 7.316, 22.662], [6.823, 0.316, 22.864], [2.814, 5.657, 21.051], [6.01, 10.338, 19.828], [9.334, 9.962, 16.942], [0.098, 3.818, 24.257], [7.273, 8.965, 19.085], [2.687, 5.569, 23.152], [1.242, 5.57, 24.675], [9.354, 0.321, 22.666], [8.078, 5.533, 21.043], [4.101, 7.315, 22.668], [6.495, 2.064, 24.678], [4.348, 0.502, 20.52], [8.099, 2.076, 21.026], [3.271, 9.058, 20.891], [9.43, 0.547, 20.589], [5.162, 2.321, 20.126], [8.734, 0.113, 18.804], [8.552, 7.376, 18.889], [6.074, 7.521, 12.189], [0.098, 7.317, 24.249], [0.745, 7.636, 19.953], [1.57, 7.318, 22.857], [4.053, 9.066, 24.624], [7.937, 9.066, 23.144], [10.251, 3.828, 16.97], [5.164, 5.328, 20.057], [6.821, 7.317, 22.856], [1.244, 9.064, 24.674], [9.417, 7.076, 20.562], [9.302, 9.068, 24.619], [4.051, 5.57, 24.629], [3.087, 0.39, 18.88], [0.796, 5.422, 17.507], [9.544, 1.009, 13.608], [6.67, 1.94, 18.017], [0.804, 0.038, 20.105], [10.12, 9.567, 13.174], [6.772, 5.637, 17.83], [7.57, 9.059, 17.083], [5.616, 0.257, 10.856], [7.962, 2.16, 14.479], [1.245, 2.693, 12.675], [7.86, 2.999, 12.637], [0.863, 2.295, 17.454], [1.664, 7.552, 15.845], [8.551, 1.111, 16.169], [6.106, 8.869, 14.802], [3.896, 4.116, 14.505], [9.281, 3.613, 15.275]]}, "structure_after_r2SCAN": {"cell_angstrom": [10.5, 10.5, 30.0], "elements": "O O Si O O O O Si Si O O Si O O O Si O O Si Si Si O O Si O O O Si O O Si Si O O O O O Si Si O O O Si Si O O Si O O Si O O O O O O O O O Si O Si Si O O O O Si Si O O Si Hf O O O Hf Hf O O O Hf O Hf O Hf Hf O O Hf Hf O O O O Hf O O O O Hf Hf O Hf Hf O O O O O O O O O Hf Hf Hf Hf O O O O O Hf O O Hf O O O O Hf O O O Hf Hf O O O Hf O O O O O Rb O U Rb O O U Rb O O Rb O Rb Rb O", "tags": "10001011101011000110110111110011001110110101000100010101111001010000100011221212111121222222212221121212211211221112122212211111111212221122122111111111111111111", "positions_angstrom": [[9.759, 2.636, 10.83], [0.514, 7.755, 8.117], [7.578, 5.099, 6.156], [5.448, 2.96, 7.51], [10.27, 10.394, 11.367], [6.96, 9.418, 5.938], [10.484, 5.368, 12.152], [9.289, 5.773, 11.139], [2.49, 0.649, 9.461], [1.35, 4.02, 5.571], [4.598, 2.365, 12.224], [0.034, 3.964, 6.556], [1.097, 1.42, 9.587], [7.968, 9.252, 12.926], [3.249, 5.728, 5.802], [6.077, 6.374, 8.409], [7.47, 6.648, 5.582], [9.748, 6.154, 9.655], [10.052, 1.124, 10.227], [3.808, 7.034, 6.566], [5.187, 3.493, 11.17], [5.24, 4.929, 12.005], [5.039, 7.69, 5.737], [8.123, 2.902, 11.158], [0.428, 7.565, 13.537], [8.046, 1.121, 10.645], [8.223, 4.596, 11.089], [5.465, 6.375, 11.27], [6.71, 7.757, 7.842], [0.316, 5.029, 7.747], [6.933, 0.156, 9.916], [5.164, 0.785, 12.365], [4.504, 6.445, 7.94], [2.979, 3.756, 7.642], [6.221, 0.802, 13.583], [2.82, 0.458, 11.034], [1.307, 5.107, 14.443], [4.164, 3.02, 8.467], [1.012, 6.058, 13.224], [1.564, 10.237, 13.401], [4.05, 3.232, 5.319], [1.856, 6.321, 9.756], [5.555, 2.891, 5.903], [2.638, 9.901, 12.21], [9.461, 0.794, 8.75], [3.743, 1.508, 8.875], [9.966, 0.881, 7.22], [6.557, 2.99, 10.546], [0.534, 10.145, 6.908], [2.902, 4.169, 6.051], [2.411, 9.718, 8.647], [6.354, 6.162, 9.96], [6.595, 4.036, 5.391], [2.426, 6.154, 12.369], [0.008, 2.388, 6.943], [8.737, 7.216, 11.683], [7.366, 9.103, 10.292], [4.15, 7.082, 10.725], [2.186, 8.53, 11.47], [0.559, 6.25, 8.758], [9.084, 4.483, 5.99], [7.548, 8.297, 11.683], [1.488, 8.949, 7.561], [4.265, 3.82, 9.877], [8.576, 0.774, 6.41], [6.12, 1.372, 5.728], [6.996, 5.216, 7.691], [7.029, 0.372, 6.664], [2.585, 7.022, 11.022], [2.605, 8.134, 6.675], [6.599, 0.377, 8.289], [6.583, 7.89, 6.218], [1.051, 1.068, 19.715], [9.558, 9.215, 15.257], [5.876, 4.789, 25.055], [0.957, -0.459, 23.249], [3.427, 3.033, 20.952], [2.068, 8.288, 23.531], [0.096, 8.724, 17.96], [8.734, 3.04, 23.051], [8.034, 2.993, 18.878], [0.978, 4.902, 19.694], [7.807, 8.303, 21.252], [8.394, 3.039, 20.876], [3.434, 1.291, 25.02], [1.254, 8.317, 19.54], [-0.519, -0.462, 24.636], [3.487, -0.458, 23.055], [8.682, 1.291, 25.011], [2.071, 1.291, 23.54], [7.318, 4.789, 23.528], [8.681, 4.794, 25.007], [5.877, 8.284, 25.056], [2.201, 1.212, 21.469], [0.625, 1.289, 25.063], [4.732, -0.464, 24.64], [3.484, 3.038, 23.056], [2.362, 6.443, 19.161], [1.939, 2.956, 19.526], [6.203, 3.037, 23.248], [3.728, 6.375, 20.704], [4.731, 6.536, 24.634], [-0.641, 4.477, 20.753], [4.732, 3.037, 24.641], [7.32, 1.288, 23.533], [4.105, 10.118, 12.917], [5.164, 7.081, 19.596], [0.954, 3.039, 23.25], [6.269, 2.894, 15.506], [-0.617, 1.611, 20.7], [8.731, 6.538, 23.044], [6.204, -0.462, 23.246], [2.185, 4.853, 21.408], [5.404, 9.58, 20.043], [8.976, 9.727, 17.283], [-0.521, 3.039, 24.639], [6.773, 8.277, 19.29], [2.068, 4.791, 23.534], [0.623, 4.792, 25.057], [8.735, -0.457, 23.049], [7.432, 4.769, 21.428], [3.482, 6.536, 23.05], [5.876, 1.285, 25.06], [3.788, -0.289, 20.884], [7.473, 1.288, 21.436], [2.66, 8.269, 21.238], [8.822, -0.203, 20.988], [4.57, 1.539, 20.488], [8.178, -0.478, 19.151], [7.882, 6.58, 19.207], [6.219, 7.463, 12.212], [-0.521, 6.538, 24.631], [0.067, 6.811, 20.197], [0.95, 6.539, 23.239], [3.434, 8.287, 25.006], [7.318, 8.288, 23.526], [9.437, 2.756, 17.511], [4.524, 4.552, 20.377], [6.202, 6.538, 23.238], [0.626, 8.286, 25.056], [8.745, 6.307, 20.909], [8.683, 8.29, 25.001], [3.432, 4.792, 25.011], [2.485, -0.391, 19.281], [0.108, 4.258, 17.992], [9.443, 0.927, 13.899], [5.886, 1.206, 18.235], [0.189, -0.775, 20.532], [10.048, 9.542, 13.352], [6.101, 4.864, 18.147], [7.317, 8.603, 17.294], [5.612, 0.341, 10.873], [7.739, 2.002, 14.654], [0.841, 2.776, 13.085], [7.918, 2.854, 12.808], [-0.019, 1.135, 17.971], [0.097, 6.517, 16.406], [8.154, 0.982, 16.515], [5.995, 8.791, 14.851], [4.009, 4.224, 14.443], [9.045, 3.306, 15.612]]}, "run_times": ["melt and quench of 2 cells with the learned potential PET-MAD, 64 runs (161 atoms): 2,244 to 7,553 s each on 4 vCPUs (AMD EPYC, Intel Xeon).", "r²SCAN relaxation, 122 runs (161 atoms): 326 to 2,683 s each on 16 vCPUs (AMD EPYC, Intel Xeon).", "HSE06 single point, 2 runs (161 atoms): 611 to 837 s each on 16 vCPUs (AMD EPYC)."]}